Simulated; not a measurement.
{"property": "capture of carriers at a defect's level", "host": "4H-SiC", "formula": "SiC", "space_group": "P6_3mc", "defect": "Al on a site of Si next to a vacancy of Si", "symbol": "Al_Si–v_Si", "level": "(0/-1)", "lies_on": "the hexagonal site of Si and the quasi-cubic site of Si", "series": ["Capture at the levels of Al_Si–v_Si in 4H-SiC", "Capture at the (0/-1) level of Al_Si in 4H-SiC, alone and with a neighbouring defect", "Capture at the (0/-1) level of v_Si in 4H-SiC, alone and with a neighbouring defect"], "method": "Every value is calculated by DFT, and not measured, in our plane-wave PAW DFT code. Each is under its method's name: the screened hybrid HSE06; DD-r²SCAN, which is r²SCAN with a share of 1/ε∞ = 0.151 of unscreened exact exchange; the middle-range hybrid HISS; or plain r²SCAN, whose gap is too narrow. The cell has 160 sites, on r²SCAN's lattice, with a shifted 2×2×2 k-mesh and smooth cutoffs centred on 390 eV (HSE06, DD-r²SCAN, HISS and r²SCAN). Each charge's start came from a search of many sites, shapes and spins in r²SCAN and HSE06, on an earlier build. HSE06 relaxed those starts. To find two states that a downhill path joins, one charge's structure is then given the other charge and relaxed. Each method relaxed both states at those spins, and followed each along the line through the minima, with closed shells kept unpolarised. Lower electronic states were searched for at both minima's structures, and not at the other points. The points take a looser SCF tolerance than the default, which moved a test's energy by under 0.2 meV. Where the carrier leaves its orbital on the defect, the difference of the two curves is extended as a straight line. Levels have Kumagai and Oba's correction (Phys. Rev. B 89, 195205), and count from that method's own band edges. The ions beyond the cell are added, as a second vibration that a point charge displaces, to the relaxation energies, Huang–Rhys factors, light, barriers and cross-sections. Cross-sections follow Alkauskas, Yan and Van de Walle (Phys. Rev. B 90, 075202), on each method's anharmonic curves. All take HSE06's electron–phonon coupling with the bands within 26 meV of the edge, uncorrected for the cell's charge, and a point charge's Sommerfeld factor at HSE06's harmonic mean mass. That analysis is by our own code. There is no spin–orbit coupling, dispersion term, vibrational entropy or narrowing of the gap by vibrations.", "lab_check": {"result": "This kind missed most of the marks that were set before it was compared with measurements. Only its levels passed. The figures are HSE06's, mostly for Si, Ge and GaN, and no gate oxide or silicon nitride was checked.", "levels": "Passed in HSE06 and DD-r²SCAN, and missed in the other two. 55 of 57 were found, and missed by 0.13 eV on average (10% of the gap), and by up to 0.67. DD-r²SCAN's missed by 0.13, HISS's by 0.18 and r²SCAN's by 0.28. Differences within a host missed by 0.14 eV, which is 90% of their mean size, though those over 0.2 eV had the right sign in 93% of pairs. The only three in oxides (Ga₂O₃ and ZnO) were all about 0.4 eV too shallow (34 to 71% of their depth). HSE06's gaps of GaN and AlN are 8% too narrow, and the other hybrids' 5 to 16% too wide. Oxides' gaps may be further off.", "relaxation_energies": "Missed. 20 were too large by 0.17 eV on average (53% of the measured mean), as an offset and not a factor, and the other hybrids' were larger still. In GaN about 0.07 eV of that comes from how the measured ones are defined. Changes within a host were good to 28%, and those over 0.1 eV had the right sign in 96% of pairs. Ten phonon energies were 37% too low, largely as they leave out the ions beyond the cell.", "light": "Missed. All 16 energies were too low, by 0.45 eV on average (17%; DD-r²SCAN's missed by 12% and HISS's by 11%) and by up to 1.3 in ZnO, though changes over 0.2 eV within a host all had the right sign. Ten widths in GaN were within 11% on average, but their order was unreliable.", "cross_sections": "Missed badly. 30 of 44 got a value. The 16 that release under three times their relaxation energy were off by a median factor of 10, and by up to 10⁵. The other 14 were off by a median factor of about 6,000, and by up to 10¹⁰ or more, nearly all too low, as were all 7 at attractive centres.", "barriers": "Missed. The cross-sections' own had a value for only 11, which missed by 0.02 eV on average, or as much as their size. Of the 16 classical barriers on the curves, 8 were under 0.1 eV, and the rest were 0.12 to 2.3 eV. So a high barrier or a small cross-section here doesn't show that the real capture is slow."}, "known_error": "A random sample, of 69 levels of 25 defects, was repeated in HSE06 in a cell about twice as large, at one k-point. In gaps over 2 eV the levels moved by 0.3% of the gap on average, the relaxation energies by 1.5% of their mean and the barriers by 5% of theirs. In narrower gaps those were 1.3%, 7% and 27%, the last mostly in a few cases. Cross-sections typically moved under twofold, but at worst by over 10⁵ (in Ge). By the later, fuller set of those repeats, about one in nine distances between the minima, and one in seven Huang–Rhys factors, moved by 10% or more. Searching 26 crossings in all coordinates changed their barriers by about 20% of their mean, and lowered 5 by over 0.1 eV. In a small cell, VASP's HSE06 repeated 172 sums of the two relaxation energies to 0.3% of their mean in the wider gaps, and to 0.5% in the narrower. In one more it ended in another electronic state, and was 55% higher. A barrier that rests on an extended curve is rough. Searching 61 defects again, with three times the random moves, found a lower state at 7 of their 183 stable charges (4%).", "definitions": "Q is the mass-weighted distance along the straight line from the higher charge's minimum (x = 0) to the lower's (x = 1). A charge's relaxation energy is its energy at the other's structure above its own minimum. Its phonon energy is from the cell's curvature along Q about that minimum, and its Huang–Rhys factor counts the phonons in its relaxation. A barrier on the curves is the least classical energy at which the two states meet, with the carrier at its band's edge. Tunnelling or a crossing off the line can make a real activation energy far lower, and a repulsive centre's field adds to it. Marcus's is (released − λ)²/4λ, for the mean relaxation energy λ, where the two are within twofold. A capture is inverted if it releases more than the final charge's relaxation energy. Light's energies are vertical ones, between the level and that band's edge. They're given where they lie in the gap and both charges keep the carrier on the defect, and don't show that it glows. A width is at half height, for a Gaussian. It takes one vibration along the line for all those in the cell, and so is narrower than they would give wherever soft and stiff ones both take part. A cross-section is for direct capture by many phonons alone, into one final structure, and is the coefficient over √(3kT/m), with the density-of-states mass. It leaves out capture through excited or hydrogen-like states, other vibrations, Auger capture and light, so a real one can be far larger. The carrier is taken to be in its band, though many oxides trap holes by themselves. A host's atom between the sites, with an empty site beside it, has sometimes just swung aside by about 1 Å, with its bonds whole. A small v is a vacancy.", "notes_with_values_in_HSE06_unless_they_name_another_method": ["Some of these results are doubtful; see the notes after them."], "band_gap_eV": {"HSE06": 3.14, "DD-r²SCAN": 3.5, "HISS": 3.68, "r²SCAN": 2.61}, "level_above_valence_band_eV": {"HSE06": 0.61, "DD-r²SCAN": 0.62, "HISS": 0.72, "r²SCAN": 0.33}, "distance_between_the_minima_u½Å": {"HSE06": 0.92, "DD-r²SCAN": 0.91, "HISS": 1.02, "r²SCAN": 0.58}, "longest_move_of_an_atom_Å": {"HSE06": 0.19, "DD-r²SCAN": 0.19, "HISS": 0.2, "r²SCAN": 0.11}, "part_of_each_relaxation_energy_from_ions_beyond_the_cell_eV": 0.09, "states": [{"charge": 0, "net_spin_μB": 1, "structure_in_HSE06": "One Al lies on a 4-fold site of Si, with 4 C at 1.95 to 2.02 Å. A 4-fold site of Si is empty, 3.10 Å from the Al."}, {"charge": -1, "net_spin_μB": 2, "structure_in_HSE06": "One Al lies on a 4-fold site of Si, with 4 C at 1.95 to 2.01 Å. A 4-fold site of Si is empty, 3.05 Å from the Al."}], "electron_capture": {"reaction": "Al_Si–v_Si(0) + e⁻ → Al_Si–v_Si(-1)", "centre": "neutral", "energy_released_eV": {"HSE06": 2.53, "DD-r²SCAN": 2.88, "HISS": 2.97, "r²SCAN": 2.28}}, "hole_capture": {"reaction": "Al_Si–v_Si(-1) + h⁺ → Al_Si–v_Si(0)", "centre": "attractive", "energy_released_eV": {"HSE06": 0.61, "DD-r²SCAN": 0.62, "HISS": 0.72, "r²SCAN": 0.33}}, "agreement_between_methods": {"the_level_lies": {"in the gap's lower half": "HSE06, DD-r²SCAN, HISS and r²SCAN"}}, "atoms_in_HSE06": {"bonds_and_near_distances_that_change_most_Å_from_0_to_-1": ["C3–C5 3.475 → 3.310", "C7–C3 3.474 → 3.311", "C3–C6 3.533 → 3.408", "Si4–C3 1.843 → 1.824", "C3–Si3 1.843 → 1.824", "C2–Al1 1.948 → 1.966", "Si2–C4 1.871 → 1.853", "C1–Al1 1.947 → 1.964", "Si1–C6 1.868 → 1.853"], "shortest_distances_between_a_vacancy's_neighbours_Å": ["C–C 3.47 → 3.31 (3.09 in the perfect crystal)", "C–C 3.47 → 3.31 (3.09 in the perfect crystal)", "C–C 3.40 → 3.43 (3.08 in the perfect crystal)", "C–C 3.42 → 3.42 (3.08 in the perfect crystal)", "C–C 3.40 → 3.44 (3.08 in the perfect crystal)", "C–C 3.53 → 3.41 (3.09 in the perfect crystal)"], "columns": "atom | place at x = 0, in Å from the defect's middle | move to x = 1, in Å | moments at x = 0 and 1, in μB | Bader charges likewise", "nearest_atoms": ["Al1 | 0.00 0.93 1.24 | 0.00 -0.06 -0.01 | -0.01 -0.03 | 2.38 2.38", "C1 | -1.63 1.79 0.62 | 0.01 0.00 0.00 | 0.00 0.00 | -2.92 -2.92", "C2 | 1.64 1.79 0.62 | 0.00 0.00 0.00 | 0.00 0.00 | -2.91 -2.92", "C3 | 0.00 -1.00 0.96 | 0.00 -0.02 -0.19 | -0.01 -0.46 | -1.93 -2.20", "C4 | 0.00 0.83 3.25 | 0.00 0.01 -0.01 | -0.01 -0.03 | -2.80 -2.88", "C5 | 1.71 -1.90 -1.93 | 0.00 -0.01 0.01 | 0.54 0.57 | -2.25 -2.27", "C6 | 0.00 1.04 -1.92 | 0.00 0.03 0.00 | -0.47 0.58 | -2.19 -2.26", "C7 | -1.71 -1.90 -1.93 | 0.00 -0.01 0.01 | 0.55 0.57 | -2.25 -2.27", "Si1 | 1.58 1.75 -1.22 | -0.01 0.01 0.00 | -0.04 0.05 | 2.87 2.88", "Si2 | 0.00 2.62 3.80 | 0.00 -0.01 0.00 | 0.00 0.00 | 2.85 2.85", "Si3 | 1.60 -1.86 1.28 | -0.04 0.02 -0.03 | 0.01 -0.04 | 2.87 2.88", "Si4 | -1.60 -1.86 1.28 | 0.04 0.02 -0.02 | 0.01 -0.04 | 2.87 2.87"]}, "host_crystal": {"primitive_cell_Å": ["3.0779 0.0000 0.0000", "-1.5390 2.6655 0.0000", "0.0000 0.0000 10.0772"], "supercell_matrix": [[0, 4, 0], [2, -1, -1], [-5, -2, 0]], "nearest_image_Å": 12.3, "means_over_directions_in_r²SCAN": {"optical_permittivity": 6.64, "static_permittivity": 10.0, "mean_longitudinal_optical_phonon_meV": 121}, "masses_of_one_band_and_valley_in_HSE06": {"electron": {"density_of_states": 0.35, "harmonic_mean": 0.34}, "hole": {"density_of_states": 1.6, "harmonic_mean": 0.68}}}, "notes_on_the_results": {"notes_with_values_in_HSE06_unless_they_name_another_method": ["This Al_Si–v_Si(0) lies 0.04 eV above the lowest that was found at that charge, which lies on the hexagonal site of Si and the hexagonal site of Si. The level between the two charges' lowest states, which needs a change of site, is at 0.66 eV from the valence band's edge.", "The search for starts, in HSE06 or r²SCAN, met a state well under its own lowest Al_Si–v_Si(0), at this charge or another, in which the host had rearranged further or another defect had formed. That state wasn't taken as a start.", "Al_Si–v_Si(0) has opposed moments, and may be a broken-symmetry stand-in for its true spin state.", "The search for starts, in HSE06 or r²SCAN, met a state well under its own lowest Al_Si–v_Si(-1), at this charge or another, in which the host had rearranged further or another defect had formed. That state wasn't taken as a start.", "In the search for starts Al_Si–v_Si(-1) had another spin within 0.1 eV, so its spin is undecided.", "Al_Si–v_Si(-1) has opposed moments, and may be a broken-symmetry stand-in for its true spin state.", "In the search for starts this pair at -1 lay above its separated parts at every Fermi level, so there it isn't bound, and would last only while they can't move.", "In HSE06, DD-r²SCAN, HISS and r²SCAN the carrier couldn't be followed, since in HSE06 another atom's moment also reverses between the two states, so there are no curves."]}, "run_times": ["HSE06 relaxation and search for lower electronic states in our DFT code, 3 runs (159 atoms): 25 to 39 s each on one H100.", "HSE06 in our DFT code: both charges' relaxations, the points of both curves, and the searches for lower electronic states (159 atoms): 212 s on one H100.", "HSE06 relaxation of the perfect supercell, and band edges in the primitive cell, in our DFT code (160 atoms): 12 s on one H200.", "HSE06 electron–phonon couplings with the band edges in our DFT code (159 atoms): 85 s on one H100.", "DD-r²SCAN in our DFT code: both charges' relaxations, the points of both curves, and the searches for lower electronic states (159 atoms): 295 s on one H100.", "DD-r²SCAN relaxation of the perfect supercell, and band edges in the primitive cell, in our DFT code (160 atoms): 15 s on one H100.", "HISS in our DFT code: both charges' relaxations, the points of both curves, and the searches for lower electronic states (159 atoms): 292 s on one H100.", "HISS relaxation of the perfect supercell, and band edges in the primitive cell, in our DFT code (160 atoms): 33 s on one H200.", "r²SCAN in our DFT code: both charges' relaxations, the points of both curves, and the searches for lower electronic states (159 atoms): 1,210 s on 32 vCPUs (AMD EPYC 9755).", "r²SCAN relaxation of the perfect supercell, and band edges in the primitive cell, in our DFT code (160 atoms): 17 s on 32 vCPUs (AMD EPYC)."]}